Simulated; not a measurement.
{"formula": "Mg3Rh2Pd", "space_group": "P4/mmm", "property": "plasma frequency and Fermi velocity", "method": {"name": "r²SCAN", "program": "The DFT code and BoltzTraP2 26.3.1", "known_error": "In our tests on 28 metals, its plasma frequencies missed the measured ones by 13% in the median and were mostly too high, most of all in the magnets Fe and FeSn, at 1.7 and 2.6 times the measured."}, "notes": ["BoltzTraP2 interpolated the bands from 216 irreducible k-points. The sums over the Fermi surface are at 300 K, without spin–orbit coupling. The plasma frequency is Drude's, unscreened. All electrons are taken to have one mean free path λ, which isn't calculated. Correlations that make electrons heavier are left out."], "values": {"plasma_frequency_eV": 5.72, "rms_fermi_velocity_1e5_m_per_s": 7.28, "resistivity_times_mean_free_path_1e-16_ohm_m2": 11.4, "lowest_plasma_frequency_eV": 5.36, "highest_plasma_frequency_eV": 5.9, "resistivity_times_mean_free_path_along_best_axis_1e-16_ohm_m2": 10.4, "resistivity_times_mean_free_path_along_worst_axis_1e-16_ohm_m2": 14.4}, "structure": {"cell": {"a": 3.113, "c": 9.3}, "sites": [["Mg", "1a", 0, 0, 0], ["Mg", "2g", 0, 0, 0.3262], ["Rh", "2h", 0.5, 0.5, 0.1656], ["Pd", "1d", 0.5, 0.5, 0.5]], "relaxed_in": "r²SCAN", "starting_structure": "a calculated one from the Alexandria database"}, "ground_state": {"method": "r²SCAN", "program": "dft", "energy_above_hull_meV_per_atom": 1, "magnetic_order": "none"}, "notes_on_the_results": {"notes": ["The plasma frequency is 5.90 eV in the ab plane and 5.36 along c, with a root mean square of 5.72. On their own k-mesh, these sums have 0.36 states per eV and atom at the Fermi level.", "The resistivity times λ is 10.4 × 10⁻¹⁶ Ω m² in the ab plane and 14.4 along c, with a harmonic mean of 11.4."]}, "run_times": {"this_property": ["r²SCAN single point with band energies, 3 runs (6 atoms, 486 k-points): from 9 s (bands at 98 k-points) to 19 s (bands at 320 k-points) on 4 vCPUs (AMD EPYC), summing to 40 s.", "BoltzTraP2, band interpolation and Boltzmann transport, 2 runs (6 atoms, 7 bands): 9 s (216 irreducible k-points) and 13 s (98 irreducible k-points) on 4 vCPUs (AMD EPYC).", "Together these used 4.1 vCPU-minutes."]}}